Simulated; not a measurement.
{"formula": "Ba2Au5Ga3", "space_group": "Ibam", "property": "Mössbauer parameters", "of": {"nucleus": "197Au"}, "method": {"name": "r²SCAN", "program": "dft", "known_error": "Those of linear gold(I) were 11 to 38% too small, and those of square-planar gold(III) up to 1.9 mm/s off, most of all where the measured one is near zero."}, "notes": ["Spin–orbit coupling is left out, which can move the gradients at and beside Au. In our tests it moved some heavy elements' by next to nothing, and Bi's in Bi₂Se₃ by over half.", "The line was fitted to shifts from −1.47 to +2.45 mm/s, so one outside that range may be further off."], "values": {"sites": {"Au1": {"isomer_shift_mm_per_s": null, "quadrupole_splitting_mm_per_s": 2.57, "Vzz_1e21_V_per_m2": 24.2, "asymmetry": 0.08, "Vzz_axis": "along a"}, "Au2": {"isomer_shift_mm_per_s": null, "quadrupole_splitting_mm_per_s": 2.18, "Vzz_1e21_V_per_m2": 20.4, "asymmetry": 0.17, "Vzz_axis": "at 69° to its shortest bond (to Ga)"}, "Au3": {"isomer_shift_mm_per_s": null, "quadrupole_splitting_mm_per_s": 1.19, "Vzz_1e21_V_per_m2": 10.4, "asymmetry": 0.72, "Vzz_axis": "at 87° to its shortest bond (to Ga)"}}}, "structure": {"cell": {"a": 10.16, "b": 13.314, "c": 6.872}, "sites": [["Ba", "8j", 0.2468, 0.1319, 0], ["Au", "4a", 0, 0, 0.25], ["Au", "8g", 0, 0.2501, 0.25], ["Au", "8j", 0.1345, 0.3923, 0], ["Ga", "4b", 0.5, 0, 0.25], ["Ga", "8j", 0.1111, 0.8752, 0]], "relaxed_in": "r²SCAN", "starting_structure": "a calculated one from the Alexandria database"}, "ground_state": {"method": "r²SCAN", "program": "dft", "energy_above_hull_meV_per_atom": 12, "magnetic_order": "none"}, "notes_on_the_results": {"notes": ["The parameters are for atoms at rest. Velocities are for the γ ray of 77.3 keV. The splitting has the sign of eQVzz, for the ground level's tabulated quadrupole moment Q of +547 mb (Stone, IAEA, INDC(NDS)-0833, 2021). A site's number counts its element's sites in the structure's order.", "At Au1 the isomer shift comes out as +4.81 mm/s.", "At Au2 the isomer shift comes out as +4.06 mm/s.", "At Au3 the isomer shift comes out as +4.34 mm/s.", "By Löwdin's projections in the DFT code, Au1's d orbitals hold 9.62 electrons, and dxy + dx²−y² − (dxz + dyz)/2 − dz² is −0.04, with z along the axis of Vzz; Au2's d orbitals hold 9.68 electrons, and dxy + dx²−y² − (dxz + dyz)/2 − dz² is −0.02, with z along the axis of Vzz; Au3's d orbitals hold 9.63 electrons, and dxy + dx²−y² − (dxz + dyz)/2 − dz² is −0.03, with z along the axis of Vzz. These counts move charge from anions to cations, so they compare only between sites with like neighbours, and to about 0.03 electron. A positive imbalance makes Vzz more positive, but uneven p orbitals, which aren't counted, often outweigh it.", "The isomer shift is against a source in Pt, from the density at the nucleus by a straight line that is fitted to the measured shifts of 12 sites. It misses those by nearly a fifth of their range, so the shift isn't given as a value."]}, "run_times": {"this_property": ["r²SCAN single point with electric field gradients (20 atoms, 576 k-points): 64 s on 16 vCPUs (Intel Xeon).", "r²SCAN single point with electric field gradients on a coarser k-mesh as a check (20 atoms, 192 k-points): 2.2 min on 4 vCPUs (Intel Xeon).", "r²SCAN single point (20 atoms, 192 k-points): 32 s on 16 vCPUs (AMD EPYC).", "Together these used 34 vCPU-minutes."]}}